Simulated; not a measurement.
{"formula": "CeNi3In6", "space_group": "Pmmn", "property": "magnetic ground state among collinear orders", "method": {"name": "r²SCAN", "program": "dft", "known_error": "On compounds of Ce, Yb and the actinides in our tests, it told rightly whether a magnet has a net moment or is an antiferromagnet in 29 of 41, and gave moments to 30 of 43 that have no magnetic order. Its competing phases and elements may have used any of our builds. Put on one zero, their energies agreed within 0.13 meV per atom in nine of ten, but about one magnetic run in fifty ended in another state."}, "notes": ["The moments are spins alone, and a site's is that within a sphere whose radius is about 0.4 of its atom's shortest bond.", "r²SCAN leaves the 4f electron of trivalent Ce at the Fermi level, which can make an insulator a metal. A partly filled 4f shell has several states in r²SCAN, and a calculation can end in one that is up to 0.1 eV per atom above the lowest.", "r²SCAN can give a metal moments that are too large, or that the real one lacks, and can choose the wrong order.", "The moment on Ce is the spin alone, without the orbital moment, which opposes the spin and is usually larger."], "caution": "Some of these results are doubtful; see the notes after them.", "values": {"magnetic_order": "antiferromagnetic", "kind_of_order_is_decided_in_this_method": false, "net_moment_μB_per_formula_unit": 0.0, "site_moments_μB": {"Ce": [1.04, -1.04]}, "list_of_orders": [{"order": "the ground state's order (spins opposed in all of the Ce–Ce pairs at 4.36 Å, half at 6.09 Å and half at 8.96 Å)", "energy_meV_per_magnetic_atom": -3.9}, {"order": "parallel spins", "energy_meV_per_magnetic_atom": 0}, {"order": "spins opposed in none of the Ce–Ce pairs at 4.36 Å, all at 6.09 Å and none at 8.96 Å", "energy_meV_per_magnetic_atom": 2.7}, {"order": "spins opposed in none of the Ce–Ce pairs at 4.36 Å, half at 6.09 Å and half at 8.96 Å", "energy_meV_per_magnetic_atom": 3.3}]}, "structure": {"origin_choice": 2, "cell": {"a": 4.359, "b": 7.576, "c": 12.059}, "sites": [["Ce", "2a", 0.25, 0.25, 0.1757], ["Ni", "2b", 0.25, 0.75, 0.034], ["Ni", "4e", 0.25, 0.5752, 0.4342], ["In", "2a", 0.25, 0.25, 0.49], ["In", "2b", 0.25, 0.75, 0.2495], ["In", "4e", 0.25, 0.0516, 0.9165], ["In", "4e", 0.25, 0.5462, 0.6606]], "relaxed_in": "r²SCAN", "starting_structure": "a calculated one from the Materials Project"}, "ground_state": {"method": "r²SCAN", "program": "dft", "energy_above_hull_meV_per_atom": 13}, "notes_on_the_results": {"notes": ["By their coarse meshes of k-points, the list's energies can be several meV off.", "The magnetic order is undecided, since the lowest states are too close to rank with confidence. One of them has a net moment of 1.0 μB per formula unit, and the values are for another. Spins are opposed in all of the Ce–Ce pairs at 4.36 Å and in half at 6.09 Å. The spins form (100) layers 2.2 Å apart, two up and two down.", "This is the lowest state found from seven collinear starts. The list's distances and energies, per Ce, are from rougher runs with fewer k-points, on the structure relaxed from parallel spins. With the two compared states relaxed and with the full k-points, this state lies 0.6 meV per Ce below parallel spins. The list leaves out further states, from +4.3 up."]}}